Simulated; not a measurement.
{"formula": "Sc2PtSe", "space_group": "Cmcm", "property": "optical response and colour of a metal", "method": {"name": "r²SCAN", "program": "dft", "known_error": "In our tests on 21 metals, its reflectance near 633 nm missed the measured one by 4 percentage points in the median, but by 19 to 28 in copper, TiN and AuAl₂, and in an earlier test by 38 in VN."}, "notes": ["The spectrum is that of independent particles, without local fields or spin–orbit coupling. The free electrons' damping isn't calculated, but taken as 0.1 eV. The transitions between bands are smeared by 0.1 eV, and their lifetimes, which would smooth peaks and dips, are left out.", "A reflectance is a flat surface's at normal incidence, and the colour is that of its mirror reflection in daylight. They and ε are means over polarisations. The film is free-standing and has that mean ε, and the sunlight is AM1.5G. The sphere is far smaller than the wavelength, and a value for a range is a mean over photon energy. The dip is the lowest clear local minimum from 390 to 750 nm, and its place is only rough.", "The lowest plasmon is taken as the first energy at which ε₁ rises through zero with an ε₂ under 2, or under 5 if that zero is sharp. The strongest peak of energy loss can lie far higher. Over 8 eV ε₁ often grazes zero, so the plasmon can be many eV wide, and another zero could have counted. Its energy hasn't been tested against measurement."], "caution": "The crystal's structure or ground state is in some doubt; see the notes after the results.", "structure": {"cell": {"a": 3.693, "b": 21.634, "c": 3.957}, "sites": [["Sc", "4c", 0, 0.0641, 0.25], ["Sc", "4c", 0, 0.327, 0.25], ["Pt", "4c", 0, 0.4513, 0.25], ["Se", "4c", 0, 0.1935, 0.25]], "relaxed_in": "r²SCAN", "starting_structure": "a calculated one from the Alexandria database"}, "values": {"unscreened_plasma_energy_of_free_electrons_eV": 3.56, "least_unscreened_plasma_energy_over_polarisations_eV": 1.56, "polarisation_of_plasmon_and_onset": "along a", "lowest_plasmon_eV": 15.36, "interband_onset_eV": null, "reflectance_percent": {"450 nm": 37, "550 nm": 37, "633 nm": 36, "650 nm": 36}, "permittivity_at_633_nm": {"ε1": 6.2, "ε2": 9.4}, "dip_in_reflectance": {"wavelength_nm": 420, "reflectance_percent": 34}, "interband_ε2": {"0.5 eV": 28, "0.75 eV": 13, "1 eV": 9.5, "1.25 eV": 9.7, "1.5 eV": 9.3, "2 eV": 9.3, "3 eV": 9.1, "5 eV": 8.9}, "colour_CIELAB": {"L*": 67, "a*": -1, "b*": 0, "C*": 1}, "sunlight_absorbed_by_an_opaque_piece_percent": 55, "daylight_through_a_10_nm_film_percent": 39, "width_of_hyperbolic_range_eV": 0.0, "absorption_of_a_small_sphere_in_water_um2_per_um3": {"400 to 700 nm": 15, "700 to 1350 nm": 10}, "mean_interband_ε2_from_800_to_2500_nm": 12}, "ground_state": {"method": "r²SCAN", "program": "dft", "energy_above_hull_meV_per_atom": 16, "magnetic_order": "none"}, "notes_on_the_results": {"notes": ["The free electrons' plasma energy is 3.56 eV (4.4 along a, 1.6 along b and 4.0 along c). The plasmon is given for light polarised along a, where the crystal conducts best. That polarisation's ε₁ first rises through zero at 1.75 eV, but with an ε₂ of 7.5 that is too damped to count as a plasmon. The lowest zero that is sharp, or has little loss, is the plasmon at 15.36 eV.", "Up to 8 eV, the mean ε₂ of the transitions between bands has a local peak of 12 at 3.4 eV. For light polarised along a, the ε₂ of the transitions between bands is already over 1 at 0.3 eV, the lowest energy that is looked at, so no onset is given. A clear window, in which it stays under 1 just above the plasmon, is looked for only where the plasmon lies under 5 eV.", "At 633 nm, depending on the polarisation, it reflects 35% along a, 34% along b and 40% along c, a contrast of 6 points.", "The absorption of a small sphere of it in water has no strong, clear peak between 0.5 and 5 eV, but rises to 48 μm² per μm³ by 5 eV. The sphere's plasmon needs ε₁ near −3.5 and a small ε₂.", "From 6.07 eV to 6.90 eV, ε₁ is negative for one polarisation and positive for another, and that is the widest of several such stretches. But to count as hyperbolic it has to be larger in size than ε₂ in both, and no such range is 0.05 eV wide. Within that stretch it comes nearest at 6.52 eV, where ε is −1.2 + 6.5i along a, 1.2 + 6.0i along b and −1.7 + 7.6i along c.", "The remaining notes are on the crystal's structure and ground state.", "Spin–orbit coupling takes the ground state's density of states at the Fermi level from 0.70 to 0.54 per eV per atom. So large a change may come from a sharp peak, and is then unreliable."]}, "run_times": {"this_property": ["r²SCAN single point with independent-particle optics (8 atoms, 495 k-points, 134 bands, k·p interpolation between the k-points): 1.8 min on 4 vCPUs (AMD EPYC)."]}}